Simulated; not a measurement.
{"formula": "PbTa2V2O11", "space_group": "R-3m", "property": "lattice thermal conductivity", "of": {"temperature_K": 300}, "method": {"name": "harmonic phonons by finite displacements in r²SCAN", "program": "Our DFT code for the forces and phonopy 4.13 for the interpolation, with our own scripts for the force constants and sums", "known_error": "In our tests of r²SCAN, 11 of 136 crystals with a measured structure had an imaginary mode, and in 7 crystals whose lowest mode was at 20i to 73i cm⁻¹, VASP's lay within 9 cm⁻¹ of it."}, "notes": ["The vibrations are calculated without spin–orbit coupling, which can shift them with such heavy atoms.", "The remaining notes are on the crystal's structure and ground state.", "In our tests on thirteen oxides of pentavalent V, the gap in r²SCAN was from 13% narrower than the measured one to 30% wider, and more often wider.", "With spin–orbit coupling a gap in r²SCAN is usually too narrow, so it needn't be nearer the real one than the gap without."], "caution": "Some of these results are doubtful; see the notes after them.", "structure": {"cell": {"a": 5.558, "c": 27.06}, "sites": [["Pb", "3a", 0, 0, 0], ["Ta", "6c", 0, 0, 0.1292], ["V", "6c", 0, 0, 0.3933], ["O", "6c", 0, 0, 0.3331], ["O", "9d", 0.5, 0, 0.5], ["O", "18h", 0.1609, 0.8391, 0.0793]], "relaxed_in": "r²SCAN", "starting_structure": "a calculated one from the Open Quantum Materials Database"}, "values": {"conductivity_W_per_m_K": null}, "ground_state": {"method": "r²SCAN", "program": "our DFT code", "energy_above_hull_meV_per_atom": 12, "magnetic_order": "none"}, "notes_on_the_results": {"notes": ["No conductivity was calculated, since the Boltzmann equation needs every phonon to be real.", "There are imaginary modes at 4 of the 4 wavevectors that were calculated. The lowest calculated mode is 60i cm⁻¹ at Γ. It has 65% of its kinetic energy on O and 29% on Pb. O moves furthest. So the crystal would distort at 0 K, unless zero-point motion prevents it. Heat can make such a structure stable, which harmonic phonons can't show."]}, "run_times": {"this_property": ["Our DFT code, r²SCAN single point (16 atoms, 128 k-points): 14 s on 4 vCPUs (AMD EPYC).", "Our DFT code, r²SCAN single point, 54 runs: from 10 s (16 atoms, 128 k-points) to 1.7 min (32 atoms, 64 k-points) on 16 vCPUs, summing to 22 min.", "Our DFT code, r²SCAN DFPT permittivity and Born charges with their ground state (16 atoms, 32 k-points, further k-points of its own for the field's response): 15 s on 16 vCPUs (AMD EPYC).", "phonopy, phonon spectrum and thermal properties from given force constants (16 atoms): 13 s on 4 vCPUs (Intel Xeon).", "phonopy, phonon density of states from given force constants (16 atoms): 5 s on 4 vCPUs (Intel Xeon).", "Together these used 6.1 vCPU-hours."]}}